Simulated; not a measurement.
{"fragment": "CO2", "formula": "CO2", "face": "RuAl(100)", "about": "Part of a network of reactions for the thermal atomic layer deposition of RuAl on itself. The slab was cut from the crystal at rev-vdW-DF2's lattice (a = 2.993 Å), and is 8.8 Å thick, with its lowest 57% of atoms held and Al outermost. In rev-vdW-DF2 it had the lowest surface energy of 8 endings of 5 low-index faces that aren't polar, each in its smallest cell, at chemical potentials midway between those of the film's equilibria with its two neighbouring solids. In rev-vdW-DF2's tests of this slab with Cl, CO and an adatom, a finer k-mesh than the energies' moved an energy of adsorption by up to 0.02 eV (0.9%), a wider cell (where the site was the same) by 0.02 eV (0.9%), and more held layers by 0.02 eV (1.2%), where the percentages are of those energies' mean size.", "method": "Plane-wave PAW DFT. rev-vdW-DF2 made the structures and vibrations, from starts that learned potentials proposed, and r²SCAN+rVV10, optB88-vdW and RPBE are single points on those structures. optB88-vdW is close kin to rev-vdW-DF2, so their agreement shows little, and RPBE has no dispersion, so it binds large fragments too weakly. A star marks what is adsorbed. Each fragment is alone in its cell on a clean face, where a film that grows is crowded and rough. Energies are electronic, with no zero-point energy unless they say so. The slab is Al48Ru36, with its lowest 48 atoms held, in a cell of 1.07 nm² by 25 Å, with a dipole correction. Its k-mesh is 2×2 shifted for structures and 3×3 for energies, which are extrapolated from a Gaussian smearing of 0.2 eV. Each energy had a search for lower electronic states. rev-vdW-DF2's also tested for a magnet, and the other methods have spin only where it found one. Free molecules and solids were relaxed in rev-vdW-DF2 too, in cells and meshes of their own, and each method has one cutoff for them and the slab. Atoms count as bonded within 1.22 times the sum of their covalent radii plus 0.1 Å, and hollows of different stacking aren't told apart. Wavenumbers are with the slab held still, so by the reduced mass the stretch of a bond to one of its atoms is too low, by up to about half where that atom is much the lighter.", "search": "The learned potential PET-MAD relaxed 112 starts, which were made by docking it at random sites. It then tried 64 changes to the lowest. Another learned potential relaxed 144 more starts. DFT relaxed 3 of the proposed structures.", "known_errors": ["Against 9 binding energies of H, O and small molecules on Ru, Rh and Ir, derived from measurements, the mean absolute error was 0.33 eV (29% of the mean size) in rev-vdW-DF2, 0.49 (43%) in r²SCAN+rVV10, 0.33 (29%) in optB88-vdW and 0.29 (25%) in RPBE. In rev-vdW-DF2, all of them were too strong. RPBE's error is mostly that of NH₃ and two alkanes, which it binds too weakly or not at all. In rev-vdW-DF2, 7 differences between them of over 0.2 eV (0.61 on average) were 25% off, and 100% had the right sign. So rev-vdW-DF2 missed our pass mark (0.2 eV and 25%, with differences under 50% off and 85% right in sign). Trends between faces are barely tested. No measured case had a halogen, a precursor or a large ligand, or was on Mo or a compound.", "A random 75 early fragments were searched again, about three times as hard and from another seed. In rev-vdW-DF2 that found a state over 0.1 eV lower (3% of a mean formation energy) in 6 of them, by at most 0.8 eV. The larger ones among them had had about 50 to 65 starts on PET-MAD, where later ones have 112."], "first_starts_that_became_something_else_on_PET-MAD": {"CO* + O*": 7}, "adsorption_energy_eV": {"reaction": "CO2(g) → CO2*", "rev-vdW-DF2": -1.67, "r²SCAN+rVV10": -1.78, "optB88-vdW": -1.69, "RPBE": -0.9, "range": "0.88 eV, 58% of their mean size (0.11 eV without RPBE)", "signs": "agree"}, "formation_energy_eV": {"reaction": "2 H2O(g) + CH4(g) → CO2* + 4 H2(g)", "rev-vdW-DF2": 0.32, "r²SCAN+rVV10": 0.54, "optB88-vdW": 0.18, "RPBE": 1.12, "range": "0.94 eV, 174% of their mean size (0.36 eV without RPBE)", "signs": "agree"}, "desorption": {"about": "Whole, by detailed balance with an ideal gas, assuming that every collision sticks with no barrier, on 15 sites a nm². It may react sooner. The adsorbate's atoms vibrate harmonically on a rigid slab, with imaginary modes and those under 50 cm⁻¹ raised to that, which understates the entropy of what is loosely bound.", "°C": [200, 300, 400], "rev-vdW-DF2_zero_point_change_on_adsorbing_eV": 0.01, "free_energy_of_adsorption_at_10_Pa_eV": {"rev-vdW-DF2": [-0.46, -0.2, 0.05], "r²SCAN+rVV10": [-0.57, -0.31, -0.06], "optB88-vdW": [-0.47, -0.22, 0.03], "RPBE": [0.32, 0.57, 0.82]}, "log10_rate_constant_per_s": {"rev-vdW-DF2": [-0.8, 2.3, 4.4], "r²SCAN+rVV10": [-2.0, 1.3, 3.5], "optB88-vdW": [-1.0, 2.1, 4.2], "RPBE": [7.5, 9.1, 10.2], "range": [9.5, 7.8, 6.7], "range_without_RPBE": [1.2, 1.0, 0.9]}}, "in_rev-vdW-DF2": {"bonded": "O to 1 Al (×2); C to 4 Al and 1 Ru", "bonds_to_the_slab_Å": {"O1–Al(s)": [1.9], "C2–Ru(s)": [2.08], "C2–Al(s)": [2.38, 2.38, 2.52, 2.52], "O3–Al(s)": [1.9]}, "own_bonds_Å": {"O1–C2": 1.31, "C2–O3": 1.31}, "bader_charge_e": -1.68, "bader_charges_e": {"O1": -1.29, "C2": 0.91, "O3": -1.29}, "work_function_eV": {"clean": 3.36, "with_it": 3.96}, "d_band_centre_of_the_bonded_atoms_when_clean_eV": -1.24, "largest_move_of_a_slab_atom_Å": 0.24, "wavenumbers_cm-1": "151 193 266 357 449 516 750 1111 1299", "poses_and_their_eV_above_it_on_the_structures_mesh": [["O to 1 Al (×2); C to 4 Al and 1 Ru", 0.0], ["O to 1 Al (×2); C to 1 Al", 0.29], ["O to 1 Al (×2); C to 2 Al and 1 Ru", 0.49]], "structure_Å": "O1 0.00 0.00 1.73; C2 -0.23 1.11 1.06; O3 -0.45 2.21 1.73; Al(s) 0.20 -1.06 0.17; Ru(s) -0.23 1.11 -1.02; Al(s) -0.66 3.27 0.17; Al(s) 1.99 1.55 -0.04; Al(s) -2.44 0.66 -0.04"}, "run_times": ["a search for a fragment's poses with the learned potential PET-MAD (87 atoms): 324 s on 16 vCPUs (AMD EPYC).", "relaxations with a learned potential, and not DFT (87 atoms): 7 s on one shared H100.", "rev-vdW-DF2 relaxation of a slab, 4 runs (84 to 87 atoms): 28 to 57 s each on 16 vCPUs (AMD EPYC).", "rev-vdW-DF2 single point on a slab, with a search for lower electronic states, 3 runs (84 to 87 atoms): 19 to 262 s each on 16 vCPUs (AMD EPYC).", "r²SCAN+rVV10 single point on a slab, with a search for lower electronic states, 2 runs (84 to 87 atoms): 89 to 120 s each on 16 vCPUs (AMD EPYC).", "optB88-vdW single point on a slab, with a search for lower electronic states, 2 runs (84 to 87 atoms): 36 to 42 s each on 16 vCPUs (AMD EPYC).", "RPBE single point on a slab, with a search for lower electronic states, 2 runs (84 to 87 atoms): 21 to 38 s each on 16 vCPUs (AMD EPYC).", "rev-vdW-DF2 force constants of an adsorbate by finite differences in the DFT code (87 atoms): 279 s on 16 vCPUs (AMD EPYC)."]}